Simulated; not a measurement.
{"reaction": "CoCl(CO)4 → CoCl(CO)3 + CO", "what": "Loss of CO from tetracarbonylchlorocobalt as a neutral molecule, in the gas", "ligands": {"CO": "carbonyl"}, "about": "Each species is calculated as one uncharged molecule in vacuum, in its lowest form found, whatever its form in a real solid, liquid or vapour. Molecules are chosen to fill series, and some have never been made.", "series": ["Loss of CO from Co(CO)4Z as a neutral molecule, in the gas"], "method": {"program": "The DFT code, in Gaussian basis sets, with all electrons and scalar relativity (X2C).", "structures": "Shapes, conformers and spins were searched with the learned potential OrbMol-v2. The lowest few of each spin were then relaxed in PBE0-D3(BJ), which also gave the harmonic vibrations. That used x2c-TZVPPall on C and H, and the energies' basis on other atoms.", "energies": "Single points on those structures, each with a search for lower electronic states, in x2c-TZVPPall (quadruple zeta from K on) with added diffuse functions, and with no counterpoise correction. Open shells are unrestricted, and so is a singlet where that lowers it. Each species has the spin that is lowest in ωB97M-V, which is the main method. ωB97M(2) is a double hybrid. Its second-order term can fail badly for a partly filled d shell, above all in the first row.", "CCSD(T)": "On restricted Hartree–Fock orbitals, in x2c-TZVPPall, plus MP2's change on going to x2c-QZVPPall with added diffuse functions. Hf to Hg instead have cc-pwCVTZ-PP and cc-pwCVQZ-PP, with core potentials. The valence is correlated, with any shells just under it, and the rest is frozen. It isn't extrapolated to a complete basis.", "thermal_terms": "An ideal gas at 1 bar, of rigid rotors with PBE0-D3(BJ)'s unscaled harmonic vibrations. The entropy of modes under about 100 cm⁻¹ is damped by Grimme's formula. Only one conformer counts, so entropies and free energies of floppy molecules are rough. All the methods share these terms, and the spin–orbit shift.", "charges_and_bond_orders": "Intrinsic charges and spin populations come from the DFT code's own form of intrinsic atomic orbitals, and bond orders are Wiberg–Mayer indices in similar orbitals.", "spin_orbit_coupling": "Only degenerate radicals' first-order lowering is counted, from their PBE0 orbitals, or for a free atom from the DFT code's built-in PBE atom."}, "check_against_measurements": "On 25 measured binding enthalpies of neutral ligands (mostly CO on transition metals, and amines and ethers on group 13), ωB97M-V is off by a mean of 13 kJ/mol (12%), and misses the marks that were set beforehand. Its changes between like molecules are 52% off, and 23 of the 27 clear ones have the right sign. The other methods' mean errors are PBE0-D3(BJ) 14% (a miss), r²SCAN-D4 17% (a miss), ωB97M(2) 27% (a miss), CCSD(T) 9.9% on 18. CCSD(T)'s leaves out 2 cases with a free Cu atom or opposed spins, withheld by a rule made after this check showed that such values can be far off.", "check_of_the_search": "Of 139 random reactions that were searched again, with 2.5 times the effort and other random starts, 0 of 263 species and 2 of 32 saddles came out over 4 kJ/mol lower. The largest fall in a barrier was 41 kJ/mol (13%). The reaction enthalpies moved by a mean of 0.1 kJ/mol (0.04%). That leaves out 1 whose repeat hadn't ended.", "doubts": ["Some of these results are doubtful; see the notes after them."], "products_less_reactants": {"enthalpy_at_298_K_kJ_per_mol": {"ωB97M-V": 1.1, "PBE0-D3(BJ)": 23.8, "r²SCAN-D4": 67.6, "ωB97M(2)": 161.6, "CCSD(T)": 53.0}, "agreement": "The 5 values leave its sign open, as at least one is within 4 kJ/mol of zero. They span 161 kJ/mol.", "its_parts_kJ_per_mol": {"ωB97M-V electronic energy": 10.2, "spin–orbit shift": 0.0, "PBE0-D3(BJ) zero-point energy": -13.9, "heating to 298 K": 4.9}, "PBE0-D3(BJ)_entropy_at_298_K_J_per_mol_K": 179, "ωB97M-V_Gibbs_energy_at_1_bar_kJ_per_mol": {"298 K": -52, "500 K": -88, "700 K": -124}, "D3(BJ)_dispersion's_part_of_PBE0's_value_kJ_per_mol": 10.2}, "the_broken_bond_in_PBE0-D3(BJ)": {"ligand": "CO", "distances_Å": {"Co–C": 1.817}, "bond_order": 0.6, "relaxed_force_constant_N_per_m": 190, "ligand's_intrinsic_charge_e": -0.07, "ligand's_Bader_charge_e": -0.06, "electronic_energy_to_part_the_unrelaxed_fragments_kJ_per_mol": 151, "their_relaxation_afterwards_kJ_per_mol": {"the rest": -118, "the ligand": 0}}, "ceilings_on_the_rate": {"method": "A rough ceiling, as no path was searched: the equilibrium constant, times the rate at which the two products would rejoin if every collision of hard spheres 5 Å across did so, and at most kT/h. A barrier to rejoining, a change of spin or the need to line up makes the real rate lower, perhaps by powers of ten. It's the forward rate alone, in the high-pressure limit, so a small molecule at a reactor's pressure can be far slower, and a surface far faster. The rates aren't checked against measurements, and an error of 10 kJ/mol changes one 8-fold at 300 °C. The methods share their entropies, whose error can be tenfold too, and isn't in the spread.", "200 °C": {"log10_of_the_rate_per_s": {"ωB97M-V": 13.0, "PBE0-D3(BJ)": 13.0, "r²SCAN-D4": 11.8, "ωB97M(2)": 1.4, "CCSD(T)": 13.0}, "spread_across_methods_in_powers_of_ten": 11.6, "at the cap that kT/h sets": ["ωB97M-V", "PBE0-D3(BJ)", "CCSD(T)"]}, "300 °C": {"log10_of_the_rate_per_s": {"ωB97M-V": 13.1, "PBE0-D3(BJ)": 13.1, "r²SCAN-D4": 13.0, "ωB97M(2)": 4.4, "CCSD(T)": 13.1}, "spread_across_methods_in_powers_of_ten": 8.6, "at the cap that kT/h sets": ["ωB97M-V", "PBE0-D3(BJ)", "CCSD(T)"]}, "400 °C": {"log10_of_the_rate_per_s": {"ωB97M-V": 13.1, "PBE0-D3(BJ)": 13.1, "r²SCAN-D4": 13.1, "ωB97M(2)": 6.6, "CCSD(T)": 13.1}, "spread_across_methods_in_powers_of_ten": 6.6, "at the cap that kT/h sets": ["ωB97M-V", "PBE0-D3(BJ)", "r²SCAN-D4", "CCSD(T)"]}}, "species": [{"species": "CoCl(CO)4", "name": "tetracarbonylchlorocobalt", "formula": "C4ClCoO4", "spin": "singlet", "spins_tried": ["singlet", "triplet"], "electronic_energies_of_other_low_spins_over_this_one_kJ_per_mol": {"triplet": {"ωB97M-V": 15.8, "PBE0-D3(BJ)": 33.0, "r²SCAN-D4": 79.0, "ωB97M(2)": 180.3}}, "starts_relaxed": {"by the learned potential": 34, "by DFT, until clearly higher": 3}, "in_PBE0-D3(BJ)": {"bonds_to_the_centre": [{"ligand": "Cl", "count": 1, "distances_Å": {"Co–Cl": 2.244}, "bond_order": 0.46, "relaxed_force_constant_N_per_m": 181, "ligand's_intrinsic_charge_e": -0.44}, {"ligand": "CO", "count": 3, "distances_Å": {"Co–C": 1.816}, "bond_order": 0.6, "relaxed_force_constant_N_per_m": 190, "ligand's_intrinsic_charge_e": -0.07}, {"ligand": "CO", "count": 1, "distances_Å": {"Co–C": 1.756}, "bond_order": 0.8, "relaxed_force_constant_N_per_m": 302, "ligand's_intrinsic_charge_e": -0.04}], "angles_degrees": {"C–Co–C": [94, 119, 120], "C–Co–Cl": [86, 180]}, "centre's_charge_e": {"intrinsic": 0.7, "Bader": 0.73}, "dipole_moment_D": 3.33, "highest_filled_level_eV": -7.6, "orbital_gap_eV": 5.22, "zero_point_energy_kJ_per_mol": 91.6, "entropy_at_298_K_J_per_mol_K": 434, "strongest_harmonic_infrared_bands_[cm⁻¹,km/mol]": [[374, 28], [446, 31], [588, 172], [2168, 2405], [2226, 123]], "atoms_Å": "Co 0.000 0.000 0.000; Cl 0.628 0.165 -2.148; C -1.699 -0.053 -0.641; O -2.729 -0.084 -1.104; C -0.490 -0.122 1.681; O -0.805 -0.200 2.766; C 0.978 -1.531 0.028; O 1.600 -2.473 -0.022; C 0.831 1.599 0.222; O 1.365 2.592 0.295"}}, {"species": "CoCl(CO)3", "name": "tricarbonylchlorocobalt", "formula": "C3ClCoO3", "spin": "triplet", "⟨S²⟩_in_ωB97M-V": 2.042, "spins_tried": ["singlet", "triplet"], "electronic_energies_of_other_low_spins_over_this_one_kJ_per_mol": {"singlet": {"ωB97M-V": 52.3, "PBE0-D3(BJ)": 46.0, "r²SCAN-D4": 29.3, "ωB97M(2)": -59.4}}, "starts_relaxed": {"by the learned potential": 34, "by DFT, until clearly higher": 10}, "in_PBE0-D3(BJ)": {"bonds_to_the_centre": [{"ligand": "Cl", "count": 1, "distances_Å": {"Co–Cl": 2.133}, "bond_order": 0.49, "relaxed_force_constant_N_per_m": 206, "ligand's_intrinsic_charge_e": -0.6}, {"ligand": "CO", "count": 3, "distances_Å": {"Co–C": 1.88}, "bond_order": 0.59, "relaxed_force_constant_N_per_m": 162, "ligand's_intrinsic_charge_e": -0.09}], "angles_degrees": {"C–Co–C": [100], "C–Co–Cl": [118]}, "centre's_charge_e": {"intrinsic": 0.89, "Bader": 0.89}, "centre's_intrinsic_spin_population": 1.85, "dipole_moment_D": 3.61, "highest_filled_level_eV": -7.6, "orbital_gap_eV": 5.01, "zero_point_energy_kJ_per_mol": 64.3, "entropy_at_298_K_J_per_mol_K": 415, "strongest_harmonic_infrared_bands_[cm⁻¹,km/mol]": [[323, 46], [387, 56], [421, 23], [2167, 1678], [2221, 302]], "atoms_Å": "Co 0.000 0.000 0.000; Cl 0.433 -1.987 -0.647; C -1.796 0.440 0.339; O -2.888 0.655 0.530; C 0.474 1.416 -1.143; O 0.777 2.231 -1.863; C 0.790 0.594 1.601; O 1.287 0.901 2.566"}}, {"species": "CO", "name": "carbon monoxide", "formula": "CO", "smiles": "[C-]#[O+]", "spin": "singlet"}], "notes_on_the_results": {"doubts": ["ωB97M-V's reaction energy is 52 kJ/mol below CCSD(T)'s 62 (both electronic), so the main value is unsure.", "The reaction energy by ωB97M(2) lies 94 kJ/mol outside the range of ωB97M-V, PBE0-D3(BJ) and r²SCAN-D4. Either side may be wrong, as where one determinant describes a species badly.", "In ωB97M-V the triplet of CoCl(CO)4 is only 16 kJ/mol higher, which is too little to be sure of its spin.", "The methods disagree on the spin of CoCl(CO)3: the singlet is lower in ωB97M(2). Every value is for the triplet.", "CCSD(T) is unsure for CoCl(CO)4, whose T1 diagnostic is 0.044."]}, "run_times": ["search over shapes, conformers and spins, with the learned potential OrbMol-v2, 3 runs (2 to 10 atoms): 11 to 61 s each on 4 vCPUs (AMD EPYC, Intel Xeon).", "PBE0-D3(BJ) relaxations and vibrations, in the DFT code (10 atoms): 814 s on 8 vCPUs (AMD EPYC).", "single points in four functionals, with PBE0's charges and bond orders, in the DFT code, 2 runs (10 atoms): 138 to 280 s each on 8 vCPUs (AMD EPYC).", "PBE0-D3(BJ) relaxations and vibrations, in the DFT code, 2 runs (2 to 8 atoms): 6 to 3,224 s each on 4 vCPUs (AMD EPYC).", "single points in four functionals, with PBE0's charges and bond orders, in the DFT code, 3 runs (2 to 8 atoms): 9 to 472 s each on 4 vCPUs (AMD EPYC).", "CCSD(T) in a triple-zeta basis, and MP2 in a quadruple-zeta one, in the DFT code, 2 runs (8 to 10 atoms): 368 to 1,095 s each on 16 vCPUs (AMD EPYC).", "CCSD(T) in a triple-zeta basis, and MP2 in a quadruple-zeta one, in the DFT code (2 atoms): 3 s on 4 vCPUs (AMD EPYC).", "PBE0-D3(BJ) single points of the two unrelaxed fragments, in the DFT code (8 atoms): 24 s on 4 vCPUs (AMD EPYC)."]}